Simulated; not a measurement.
{"formula": "Hf2ZrNi4Sb4", "space_group": "I-42m", "property": "electronic permittivity and Born charges", "method": {"name": "HSE06 perturbation theory, with the ions held, on the structure from r²SCAN", "program": "dft", "known_error": "In our tests of HSE06 on 19 crystals without moments, the electronic permittivity was typically 2% from the measured one, and at worst 35% too low."}, "notes": ["The structure's stability wasn't tested in HSE06.", "The values leave out spin–orbit coupling."], "caution": "Some of these results are doubtful; see the notes after them.", "values": {"electronic_permittivity": null, "refractive_index": null, "principal_refractive_indices": null, "birefringence": null, "reflectance_below_the_gap": null, "electronic_polarisability_Å3_per_formula_unit": null, "electronic_permittivity_tensor": null, "born_charges_e": null}, "structure": {"cell": {"a": 6.053, "c": 11.943}, "sites": [["Hf", "4d", 0, 0.5, 0.25], ["Zr", "2a", 0, 0, 0], ["Ni", "8i", 0.2399, 0.2399, 0.1298], ["Sb", "4c", 0, 0.5, 0], ["Sb", "4e", 0, 0, 0.2631]], "relaxed_in": "r²SCAN", "starting_structure": "a calculated one from the Open Quantum Materials Database"}, "ground_state": {"method": "r²SCAN", "program": "dft", "energy_above_hull_meV_per_atom": 0, "magnetic_order": "none"}, "notes_on_the_results": {"notes": ["Those differ slightly, which adds to the error of any difference between the runs, and can by itself fail a check.", "The numbers that follow are only as calculated, and are too unsure to count as results. The response to a field didn't converge with the k-points of our usual mesh, and no finer one was run.", "Electronic permittivity ε∞, with the ions held: 15.80 in the plane of a and b and 15.43 along c, with a mean of 15.67. Well below the gap and above the vibrations, the mean gives a refractive index of 3.959, and the birefringence is 0.046, with the lower index for a field along c.", "Born charges in e, as means over directions: Hf +2.82, Zr +2.77 (principal values +2.13, +3.09 and +3.09), Ni −2.82 (principal values −3.13, −3.01 and −2.30), Sb1 +0.43 (principal values +0.12, +0.19 and +0.99), Sb2 +1.00 (principal values +0.81, +0.86 and +1.32).", "Where the gap without exact exchange is narrow or closed, as it is here, HSE06's electronic permittivity can be far off.", "The remaining notes are on the crystal's structure and ground state.", "Without spin–orbit coupling, a narrow gap in r²SCAN of a compound of Sb, Te, Hg or Tl can be too wide as well as too narrow."]}, "run_times": {"this_property": ["HSE06 single point (11 atoms, 36 k-points): 24 s on 16 vCPUs (AMD EPYC).", "HSE06 DFPT permittivity and Born charges with their ground state (11 atoms, 36 k-points): 27 min on 16 vCPUs (AMD EPYC).", "r²SCAN DFPT permittivity and Born charges with their ground state (11 atoms, 36 k-points): 7.0 min on 4 vCPUs (AMD EPYC).", "r²SCAN DFPT permittivity and Born charges with their ground state (11 atoms, 5×5×5 k-mesh, further k-points of its own for the field's response): 50 s on 16 vCPUs (AMD EPYC).", "Together these used 7.9 vCPU-hours."]}}